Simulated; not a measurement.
{"formula": "Zr3CoAl3Sn2", "space_group": "P-62m", "property": "electric field gradients and quadrupole couplings", "method": {"name": "r²SCAN", "program": "dft", "known_error": "In our tests on 74 crystals, none a known magnet or with a U, 83 quadrupole couplings lay typically 10% from the measured ones, but small ones can be far off, and in four salts with nearly degenerate d orbitals Fe's Mössbauer splittings were mostly 1.6 to 3 times too large."}, "notes": ["The gradients are for atoms at rest. Vzz is the tensor's principal value of largest size. A coupling is the size of eQVzz/h, for the isotope's tabulated quadrupole moment Q (Stone, IAEA, INDC(NDS)-0833, 2021).", "Spin–orbit coupling is left out, which can move the gradients at and beside Sn. In our tests it moved some heavy elements' by next to nothing, and Bi's in Bi₂Se₃ by over half.", "The gradients are those of the magnetic state, whose order, uneven filling of the orbitals or slight distortion can give a site a gradient or an asymmetry that the structure's symmetry forbids. Where it makes a site's atoms differ, the largest is given. An NQR line leaves out the hyperfine field of that order, which would split it.", "The remaining notes are on the crystal's structure and ground state.", "r²SCAN puts the magnetic metals Cr, Fe and Co too low in energy beside many of their compounds, so one that has been made can seem unstable, most of all where that element is among its competing phases.", "r²SCAN can give a metal moments that are too large, or that the real one lacks, and can choose the wrong order."], "caution": "Some of these results are doubtful; see the notes after them.", "structure": {"cell": {"a": 7.021, "c": 3.997}, "sites": [["Zr", "3f", 0.3693, 0, 0], ["Co", "1a", 0, 0, 0], ["Al", "3g", 0.7763, 0, 0.5], ["Sn", "2d", "1/3", "2/3", 0.5]], "relaxed_in": "r²SCAN", "starting_structure": "a calculated one from the Alexandria database"}, "values": {"sites": {"Zr": {"Vzz_1e21_V_per_m2": -2.81, "asymmetry": 0.3, "isotope": "91Zr", "quadrupole_coupling_size_MHz": 11.9, "highest_NQR_line_MHz": 3.52}, "Co": {"Vzz_1e21_V_per_m2": 1.22, "asymmetry": 0.0, "isotope": "59Co", "quadrupole_coupling_size_MHz": 12.4, "highest_NQR_line_MHz": 2.66}, "Al": {"Vzz_1e21_V_per_m2": -2.38, "asymmetry": 0.67, "Vzz_axis": "along c", "isotope": "27Al", "quadrupole_coupling_size_MHz": 8.44, "highest_NQR_line_MHz": 2.36}, "Sn": {"Vzz_1e21_V_per_m2": -7.73, "asymmetry": 0.0}}}, "ground_state": {"method": "r²SCAN", "program": "dft", "energy_above_hull_meV_per_atom": 78, "magnetic_order": "ferromagnetic"}, "notes_on_the_results": {"notes": ["By Löwdin's projections, Al's p orbital along the axis of Vzz holds 0.92 electrons, and the two across it 0.71 each on average. These counts move charge from anions to cations, so they compare only between sites with like neighbours, and to about 0.03 electron. In our tests such counts followed large changes of a gradient, but not always those of about 10%.", "At Zr, Co and Sn, a coarser mesh of k-points may change the gradient by up to a quarter, or by 0.04 × 10²¹ V/m² where it is small."]}, "run_times": {"this_property": ["r²SCAN single point with electric field gradients, 2 runs (9 atoms, spin-polarised): 35 s (1,296 k-points) and 78 s (3,024 k-points) on 16 vCPUs (Intel Xeon).", "r²SCAN single point (9 atoms, 624 k-points, spin-polarised): 1.7 min on 4 vCPUs (Intel Xeon).", "Together these used 37 vCPU-minutes."]}}